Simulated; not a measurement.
{"formula": "C28H32N2O4S4", "space_group": "P-1", "property": "electric field gradients and quadrupole couplings", "method": {"name": "r²SCAN+rVV10", "program": "dft", "known_error": "In our tests on 74 crystals, 83 quadrupole couplings of various elements lay typically 10% from the measured ones, and within 25% four times in five, though small ones can be far off."}, "notes": ["The gradients are for atoms at rest. Vzz is the tensor's principal value of largest size. A coupling is the size of eQVzz/h, for the isotope's tabulated quadrupole moment Q (Stone, IAEA, INDC(NDS)-0833, 2021). A site's number counts its element's sites in the structure's order.", "Our tests had no ²H, and no ¹⁴N in a molecule. Where water or a CH₃, NH₃ or NH₄ group turns, a measured coupling is an average, and can be far smaller.", "The remaining notes are on the crystal's structure and ground state.", "In a crystal of molecules, the gap in r²SCAN+rVV10 was typically 35 to 45% narrower than by G₀W₀ in our tests."], "caution": "Some of these results are doubtful; see the notes after them.", "structure": {"cell": {"a": 8.278, "b": 8.675, "c": 10.415, "alpha": 70.87, "beta": 67.74, "gamma": 76.7}, "sites": [["C", "2i", -0.0035, 0.0927, 0.2447], ["C", "2i", 0.0038, 0.0451, 0.1159], ["C", "2i", 0.0065, 0.1177, 0.871], ["C", "2i", 0.0122, 0.1622, 0.9855], ["C", "2i", 0.2785, 0.3913, 0.2425], ["C", "2i", 0.307, 0.1681, 0.1407], ["C", "2i", 0.3335, 0.5113, 0.2727], ["C", "2i", 0.3621, 0.951, 0.3916], ["C", "2i", 0.3613, 0.2447, 0.5975], ["C", "2i", 0.3933, 0.2891, 0.16], ["C", "2i", 0.3698, 0.5785, 0.8643], ["C", "2i", 0.4399, 0.7853, 0.4675], ["C", "2i", 0.4281, 0.6962, 0.8947], ["C", "2i", 0.5125, 0.524, 0.2185], ["H", "2i", 0.0107, 0.2104, 0.7706], ["H", "2i", 0.0212, 0.9826, 0.3274], ["H", "2i", 0.0222, 0.2894, 0.9725], ["H", "2i", 0.1354, 0.8469, 0.709], ["H", "2i", 0.2406, 0.5905, 0.3368], ["H", "2i", 0.2214, 0.9752, 0.4471], ["H", "2i", 0.2308, 0.5656, 0.9046], ["H", "2i", 0.2981, 0.1575, 0.5821], ["H", "2i", 0.3372, 0.1786, 0.0264], ["H", "2i", 0.3083, 0.3682, 0.5499], ["H", "2i", 0.3199, 0.2289, 0.7132], ["H", "2i", 0.3369, 0.7761, 0.9587], ["H", "2i", 0.3768, 0.687, 0.4681], ["H", "2i", 0.4042, 0.7823, 0.5809], ["H", "2i", 0.4278, 0.0497, 0.3867], ["H", "2i", 0.4373, 0.3868, 0.7587], ["O", "2i", 0.0039, 0.264, 0.4567], ["O", "2i", 0.0561, 0.5209, 0.7458], ["N", "2i", 0.1185, 0.2103, 0.2061], ["S", "2i", 0.0634, 0.3432, 0.3036], ["S", "2i", 0.3926, 0.955, 0.2081]], "relaxed_in": "r²SCAN+rVV10", "starting_structure": "a measured one from the Crystallography Open Database"}, "values": {"sites": {"C1": {"Vzz_1e21_V_per_m2": 3.16, "asymmetry": 0.26}, "C2": {"Vzz_1e21_V_per_m2": 2.51, "asymmetry": 0.59}, "C3": {"Vzz_1e21_V_per_m2": 2.97, "asymmetry": 0.09}, "C4": {"Vzz_1e21_V_per_m2": 2.85, "asymmetry": 0.08}, "C5": {"Vzz_1e21_V_per_m2": -2.06, "asymmetry": 0.09}, "C6": {"Vzz_1e21_V_per_m2": 2.53, "asymmetry": 0.99}, "C7": {"Vzz_1e21_V_per_m2": 2.92, "asymmetry": 0.27}, "C8": {"Vzz_1e21_V_per_m2": 2.64, "asymmetry": 0.22}, "C9": {"Vzz_1e21_V_per_m2": 0.64, "asymmetry": 0.42}, "C10": {"Vzz_1e21_V_per_m2": 2.48, "asymmetry": 0.52}, "C11": {"Vzz_1e21_V_per_m2": 3.31, "asymmetry": 0.02}, "C12": {"Vzz_1e21_V_per_m2": 0.84, "asymmetry": 0.46}, "C13": {"Vzz_1e21_V_per_m2": 2.96, "asymmetry": 0.17}, "C14": {"Vzz_1e21_V_per_m2": 3.0, "asymmetry": 0.05}, "H1": {"Vzz_1e21_V_per_m2": 2.85, "asymmetry": 0.05, "isotope": "2H", "quadrupole_coupling_size_MHz": 0.197, "highest_NQR_line_MHz": 0.15}, "H2": {"Vzz_1e21_V_per_m2": 2.57, "asymmetry": 0.08, "isotope": "2H", "quadrupole_coupling_size_MHz": 0.177, "highest_NQR_line_MHz": 0.136}, "H3": {"Vzz_1e21_V_per_m2": 2.85, "asymmetry": 0.04, "isotope": "2H", "quadrupole_coupling_size_MHz": 0.197, "highest_NQR_line_MHz": 0.149}, "H4": {"Vzz_1e21_V_per_m2": 2.65, "asymmetry": 0.08, "isotope": "2H", "quadrupole_coupling_size_MHz": 0.183, "highest_NQR_line_MHz": 0.141}, "H5": {"Vzz_1e21_V_per_m2": 2.78, "asymmetry": 0.07, "isotope": "2H", "quadrupole_coupling_size_MHz": 0.192, "highest_NQR_line_MHz": 0.147}, "H6": {"Vzz_1e21_V_per_m2": 2.72, "asymmetry": 0.05, "isotope": "2H", "quadrupole_coupling_size_MHz": 0.188, "highest_NQR_line_MHz": 0.143}, "H7": {"Vzz_1e21_V_per_m2": 2.85, "asymmetry": 0.05, "isotope": "2H", "quadrupole_coupling_size_MHz": 0.197, "highest_NQR_line_MHz": 0.151}, "H8": {"Vzz_1e21_V_per_m2": 2.8, "asymmetry": 0.04, "isotope": "2H", "quadrupole_coupling_size_MHz": 0.193, "highest_NQR_line_MHz": 0.147}, "H9": {"Vzz_1e21_V_per_m2": 2.58, "asymmetry": 0.04, "isotope": "2H", "quadrupole_coupling_size_MHz": 0.178, "highest_NQR_line_MHz": 0.135}, "H10": {"Vzz_1e21_V_per_m2": 2.85, "asymmetry": 0.03, "isotope": "2H", "quadrupole_coupling_size_MHz": 0.197, "highest_NQR_line_MHz": 0.149}, "H11": {"Vzz_1e21_V_per_m2": 2.8, "asymmetry": 0.04, "isotope": "2H", "quadrupole_coupling_size_MHz": 0.194, "highest_NQR_line_MHz": 0.147}, "H12": {"Vzz_1e21_V_per_m2": 2.82, "asymmetry": 0.06, "isotope": "2H", "quadrupole_coupling_size_MHz": 0.195, "highest_NQR_line_MHz": 0.149}, "H13": {"Vzz_1e21_V_per_m2": 2.73, "asymmetry": 0.02, "isotope": "2H", "quadrupole_coupling_size_MHz": 0.189, "highest_NQR_line_MHz": 0.142}, "H14": {"Vzz_1e21_V_per_m2": 2.74, "asymmetry": 0.03, "isotope": "2H", "quadrupole_coupling_size_MHz": 0.189, "highest_NQR_line_MHz": 0.143}, "H15": {"Vzz_1e21_V_per_m2": 2.72, "asymmetry": 0.03, "isotope": "2H", "quadrupole_coupling_size_MHz": 0.188, "highest_NQR_line_MHz": 0.142}, "H16": {"Vzz_1e21_V_per_m2": 2.9, "asymmetry": 0.06, "isotope": "2H", "quadrupole_coupling_size_MHz": 0.2, "highest_NQR_line_MHz": 0.153}, "O1": {"Vzz_1e21_V_per_m2": 12.1, "asymmetry": 0.25, "isotope": "17O", "quadrupole_coupling_size_MHz": 7.5, "highest_NQR_line_MHz": 2.22}, "O2": {"Vzz_1e21_V_per_m2": 12.2, "asymmetry": 0.28, "isotope": "17O", "quadrupole_coupling_size_MHz": 7.58, "highest_NQR_line_MHz": 2.24}, "N": {"Vzz_1e21_V_per_m2": -12.2, "asymmetry": 0.12, "Vzz_axis": "at 79° to its shortest bond (to C)", "isotope": "14N", "quadrupole_coupling_size_MHz": 6.03, "highest_NQR_line_MHz": 4.7}, "S1": {"Vzz_1e21_V_per_m2": 4.26, "asymmetry": 0.23, "isotope": "33S", "quadrupole_coupling_size_MHz": 7.15, "highest_NQR_line_MHz": 3.61}, "S2": {"Vzz_1e21_V_per_m2": -26.2, "asymmetry": 0.62, "isotope": "33S", "quadrupole_coupling_size_MHz": 44.0, "highest_NQR_line_MHz": 23.4}}}, "ground_state": {"method": "r²SCAN+rVV10", "program": "dft", "energy_above_hull_meV_per_atom": 188, "magnetic_order": "none"}, "notes_on_the_results": {"notes": ["By Löwdin's projections, N's p orbital along the axis of Vzz holds 1.74 electrons, and the two across it 1.18 each on average. These counts move charge from anions to cations, so they compare only between sites with like neighbours, and to about 0.03 electron. In our tests such counts followed large changes of a gradient, but not always those of about 10%.", "Where the asymmetry is near 1, Vzz's sign and axis say little.", "The remaining notes are on the crystal's structure and ground state.", "Its volume ends 7% smaller than in the measured structure from which it began. The calculation leaves out thermal and zero-point expansion."]}, "run_times": {"this_property": ["r²SCAN+rVV10 single point with electric field gradients (70 atoms, 75 k-points): 33 s on 16 vCPUs (AMD EPYC).", "r²SCAN+rVV10 single point (70 atoms, 75 k-points): 46 s on 16 vCPUs (AMD EPYC).", "Together these used 21 vCPU-minutes."]}}